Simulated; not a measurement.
{"conductor": "Ni2Si (δ phase)", "space_group": "Pnma (62)", "shape": "a free-standing (100) film with both faces ending in Ni that, as cut, lies 0.63 Å above the next layer, of Ni", "atoms_in_the_bare_cut's_repeat": "Ni20Si10", "nominal_thickness_nm_at_r²SCAN's_lattice": 1.23, "series": ["The (100) films of Ni2Si (δ phase) with both faces ending in Ni that, as cut, lies 0.63 Å above the next layer, of Ni", "Conductors' bare films of about 1.15 nm in thickness"], "about": "The ballistic conductance counts the channels that are open along the current, with the atoms at rest. It's the most that this perfect periodic structure could pass, with ideal contacts, and isn't a resistivity: a real line conducts far less once it's longer than a mean free path, and roughness can scatter its surface's states most.", "method": "Plane-wave PAW DFT in VASP, in r²SCAN, PBEsol and RPBE, at 450 eV, with the datasets Si and Ni, about 15 Å of vacuum and no dipole correction. The structure is r²SCAN's, and in PBEsol and RPBE it's scaled evenly to that method's own bulk volume, without being relaxed again. The self-consistent run, which gives the work function, has a Gaussian smearing of 0.06 eV, and k-points that span 60 Å or more. In its fixed potential we took the bands and their slopes at 91 k-points in r²SCAN. Our own script then continued each level linearly across its cell of that mesh, found the chemical potential at 300 K, and averaged the number of open channels over the electrons' energies. The bulk's values are calculated likewise, along the same direction. The nominal thickness is that of a layer that holds the conductor's atoms at the bulk's mean volume for an atom. The excess energy is at 0 K, over as much of the bulk crystal as its atoms make. 1 fΩ m² is 10⁻¹⁵ Ω m², and one quantum is 77.5 µS.", "structure_found_by": "It's a flat cut through the crystal. It keeps r²SCAN's bulk lattice along its plane, in the shortest repeat. PBEsol relaxed all its atoms, both as cut and from a shaken start with no symmetry. The shaken one ended no lower, to within 9 meV, so r²SCAN then relaxed the other. Longer repeats and other packings weren't searched, so it needn't be the lowest form, and a real film might reconstruct or break up. r²SCAN's relaxation has 0.1 eV of smearing, and k-points that span 40 Å or more. With those it also tried a start with parallel moments and one with mixed signs. No moment of 0.1 μB stayed that lowers the cell by 3 meV, so the final runs start with no spin.", "tests": "Our sums gave free electrons' exact conductance within 1% in one, two and three dimensions, but they can miscount at a node or a small gap, usually upwards, unless the mesh there is very fine. Several metals' bulk conductances are within about 1% of those that a second code, our DFT code, gave by another method, and CoSi's and CuAl2's within 3%. A finer mesh moved most tested bulks' by at most about 1%. In seven films, of Cu, Ru, Mo, NiAl, MoP, CoSi and NbAs, a cutoff of 600 eV, 5 Å more vacuum, denser k-points or a finer mesh for the bands moved r²SCAN's conductance by at most 1.1%, its excess energy by 0.4% and its work function by 0.03 eV (0.7%). ", "lab_check": "The conductance hasn't been checked against measurements. The work functions missed our check, on 24 clean faces of ten elements, in films of 1.5 nm or more, against Derry, Kern and Worth's recommended values (as arXiv:1902.07811 quotes them). On average r²SCAN's were 0.28 eV (5.9%) off, PBEsol's 0.20 eV (4.2%) and RPBE's 0.41 eV (8.7%), mostly too low, where our mark was 5%. Their changes between faces were 38 to 43% off, against a mark of 35%, though about 89% had the right sign.", "results": {"r²SCAN": {"ballistic_conductance_along": {"[010]": {"in_quanta_of_2e2_over_h_per_nm_of_width": 8.13, "per_area_of_the_cross_section_per_fOhm_m2": 0.51, "the_bulk's_per_fOhm_m2": 0.651, "over_the_bulk's": 0.784, "quanta_with_the_chemical_potential_shifted_by_eV": {"-0.2": 10.6, "-0.1": 9.38, "+0.1": 6.99, "+0.2": 5.95}, "conductivity_over_the_bulk's_if_all_states_had_one_lifetime": 0.576}, "[001]": {"in_quanta_of_2e2_over_h_per_nm_of_width": 5.55, "per_area_of_the_cross_section_per_fOhm_m2": 0.348, "the_bulk's_per_fOhm_m2": 0.604, "over_the_bulk's": 0.577, "quanta_with_the_chemical_potential_shifted_by_eV": {"-0.2": 5.68, "-0.1": 5.92, "+0.1": 4.39, "+0.2": 4.54}, "conductivity_over_the_bulk's_if_all_states_had_one_lifetime": 0.34}}, "density_of_states_at_the_chemical_potential_per_eV_and_atom_of_the_conductor": 0.489, "the_bulk's_density_of_states": 0.499, "work_function_eV": 4.79, "excess_energy_eV_per_atom": 0.212, "excess_energy_per_nominal_surface_J_m2": 1.97}, "PBEsol": {"lengths_scaled_by": 0.9987, "ballistic_conductance_along": {"[010]": {"in_quanta_of_2e2_over_h_per_nm_of_width": 8.33, "per_area_of_the_cross_section_per_fOhm_m2": 0.524, "the_bulk's_per_fOhm_m2": 0.66, "over_the_bulk's": 0.793, "quanta_with_the_chemical_potential_shifted_by_eV": {"-0.2": 10.6, "-0.1": 9.7, "+0.1": 7.0, "+0.2": 6.18}, "conductivity_over_the_bulk's_if_all_states_had_one_lifetime": 0.578}, "[001]": {"in_quanta_of_2e2_over_h_per_nm_of_width": 5.63, "per_area_of_the_cross_section_per_fOhm_m2": 0.354, "the_bulk's_per_fOhm_m2": 0.612, "over_the_bulk's": 0.578, "quanta_with_the_chemical_potential_shifted_by_eV": {"-0.2": 5.81, "-0.1": 5.93, "+0.1": 4.42, "+0.2": 4.88}, "conductivity_over_the_bulk's_if_all_states_had_one_lifetime": 0.344}}, "density_of_states_at_the_chemical_potential_per_eV_and_atom_of_the_conductor": 0.512, "the_bulk's_density_of_states": 0.523, "work_function_eV": 4.85, "excess_energy_eV_per_atom": 0.229, "excess_energy_per_nominal_surface_J_m2": 2.12}, "RPBE": {"lengths_scaled_by": 1.0194, "ballistic_conductance_along": {"[010]": {"in_quanta_of_2e2_over_h_per_nm_of_width": 8.46, "per_area_of_the_cross_section_per_fOhm_m2": 0.521, "the_bulk's_per_fOhm_m2": 0.645, "over_the_bulk's": 0.808, "quanta_with_the_chemical_potential_shifted_by_eV": {"-0.2": 10.6, "-0.1": 10.2, "+0.1": 6.79, "+0.2": 6.62}, "conductivity_over_the_bulk's_if_all_states_had_one_lifetime": 0.63}, "[001]": {"in_quanta_of_2e2_over_h_per_nm_of_width": 5.68, "per_area_of_the_cross_section_per_fOhm_m2": 0.35, "the_bulk's_per_fOhm_m2": 0.589, "over_the_bulk's": 0.594, "quanta_with_the_chemical_potential_shifted_by_eV": {"-0.2": 5.6, "-0.1": 5.82, "+0.1": 4.49, "+0.2": 5.45}, "conductivity_over_the_bulk's_if_all_states_had_one_lifetime": 0.365}}, "density_of_states_at_the_chemical_potential_per_eV_and_atom_of_the_conductor": 0.551, "the_bulk's_density_of_states": 0.561, "work_function_eV": 4.6, "excess_energy_eV_per_atom": 0.176, "excess_energy_per_nominal_surface_J_m2": 1.57}}, "agreement_on_the_conductance_per_area": {"[010]": {"range_across_methods_as_percent_of_their_mean": 3, "it_is": "below the bulk's in every method"}, "[001]": {"range_across_methods_as_percent_of_their_mean": 2, "it_is": "below the bulk's in every method"}}, "inside_the_film": {"about": "In r²SCAN. The shares of the conductance along [010] weigh each state by its projections on the atoms' spheres, which favour d orbitals.", "layers": 30, "spacings_of_the_top_layers_in_the_bulk_and_here_A": [[0.633, 0.656], [0.194, -0.008], [0.394, -0.056]], "percent_of_the_conductance_by_layer_from_the_top": [["Ni", 7.5], ["Ni", 5.0], ["Si", 0.9], ["Si", 1.0], ["Ni", 4.1], ["Ni", 4.4], ["Ni", 6.7], ["Ni", 3.0], ["Si", 0.7], ["Si", 0.6], ["Ni", 3.9], ["Ni", 3.8], ["Ni", 3.8], ["Ni", 4.1], ["Si", 0.5], ["Si", 0.5], ["Ni", 4.1], ["Ni", 3.8], ["Ni", 3.8], ["Ni", 3.9], ["Si", 0.6], ["Si", 0.7], ["Ni", 3.0], ["Ni", 6.7], ["Ni", 4.4], ["Ni", 4.1], ["Si", 1.0], ["Si", 0.9], ["Ni", 5.0], ["Ni", 7.5]]}, "structure_in_r²SCAN": {"repeat_A": [[3.6987, 0.0, 0.0], [0.0, 7.0085, 0.0]], "currents'_directions": {"[010]": [1.0, 0.0, 0.0], "[001]": [0.0, 1.0, 0.0]}, "atoms_A": [["Ni", 2.774, 9.132, 7.671], ["Ni", 2.774, 6.617, 8.327], ["Si", 2.774, 11.326, 8.319], ["Si", 0.925, 7.905, 8.263], ["Ni", 0.925, 10.108, 8.966], ["Ni", 0.925, 5.507, 9.477], ["Ni", 2.774, 8.457, 10.016], ["Ni", 2.774, 10.934, 10.611], ["Si", 2.774, 6.221, 10.698], ["Si", 0.925, 9.66, 11.165], ["Ni", 0.925, 7.397, 11.4], ["Ni", 0.925, 11.921, 11.992], ["Ni", 2.774, 9.069, 12.463], ["Ni", 2.774, 6.553, 12.998], ["Si", 2.774, 11.291, 13.255], ["Si", 0.925, 7.787, 13.645], ["Ni", 0.925, 10.058, 13.902], ["Ni", 0.925, 5.565, 14.437], ["Ni", 2.774, 8.417, 14.908], ["Ni", 2.774, 10.901, 15.5], ["Si", 2.774, 6.155, 15.735], ["Si", 0.925, 9.726, 16.202], ["Ni", 0.925, 7.43, 16.289], ["Ni", 0.925, 11.961, 16.884], ["Ni", 2.774, 9.011, 17.423], ["Ni", 2.774, 6.604, 17.934], ["Si", 2.774, 11.41, 18.637], ["Si", 0.925, 7.821, 18.581], ["Ni", 0.925, 10.121, 18.573], ["Ni", 0.925, 5.628, 19.229]]}, "run_times": ["r²SCAN relaxation of a bulk crystal, in VASP, 2 runs (12 atoms): 238 to 908 s each on 16 vCPUs (AMD EPYC, Intel Xeon).", "r²SCAN bands of a bulk crystal, in VASP (12 atoms): 1,450 s on 32 vCPUs (AMD EPYC).", "PBEsol relaxation of a bulk crystal, in VASP, 2 runs (12 atoms): 142 to 375 s each on 16 vCPUs (AMD EPYC, Intel Xeon).", "PBEsol bands of a bulk crystal, in VASP (12 atoms): 444 s on 32 vCPUs (AMD EPYC).", "RPBE relaxation of a bulk crystal, in VASP, which ended unfinished (12 atoms): 739 s on 16 vCPUs (Intel Xeon).", "RPBE relaxation of a bulk crystal, in VASP (12 atoms): 558 s on 16 vCPUs (AMD EPYC).", "RPBE bands of a bulk crystal, in VASP (12 atoms): 867 s on 32 vCPUs (AMD EPYC).", "PBEsol relaxation of a film, in VASP, 2 runs (30 atoms): 1,039 to 2,109 s each on 32 vCPUs (AMD EPYC, Intel Xeon).", "r²SCAN relaxation of a film, in VASP (30 atoms): 1,514 s on 32 vCPUs (AMD EPYC).", "r²SCAN single point of a film, in VASP, 2 runs (30 atoms): 1,331 to 1,480 s each on 32 vCPUs (AMD EPYC).", "r²SCAN bands of a film, in VASP (30 atoms): 5,141 s on 32 vCPUs (Intel Xeon).", "r²SCAN single point of a bulk crystal, in VASP (12 atoms): 804 s on 16 vCPUs (Intel Xeon).", "PBEsol bands of a film, in VASP (30 atoms): 1,477 s on 32 vCPUs (AMD EPYC).", "PBEsol single point of a bulk crystal, in VASP (12 atoms): 462 s on 16 vCPUs (AMD EPYC).", "RPBE bands of a film, in VASP (30 atoms): 1,596 s on 32 vCPUs (AMD EPYC).", "RPBE single point of a bulk crystal, in VASP (12 atoms): 302 s on 16 vCPUs (Intel Xeon)."]}